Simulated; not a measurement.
{"formula": "Rb2TeS2", "space_group": "Cmc2_1", "property": "band gap", "method": {"name": "HSE06, without phonons or spin–orbit coupling, but for the values that name the coupling", "program": "dft", "known_error": "In our tests on 150 semiconductors to which it gave 1 to 4 eV, HSE06 missed the measured gap by 0.3 eV on average, and was up to about 1 eV too narrow in ionic ones."}, "notes": ["HSE06's band edges were sought on its k-mesh, at points where the ground state's bands lie at or near their edges, and where its own levels pointed to a narrower gap. So a place that symmetry doesn't fix is usually taken from those bands, and is only rough.", "The change that spin–orbit coupling makes to the gap is from HSE06 made self-consistent with it.", "Coordinates of k are in the reciprocal axes of the conventional cell."], "structure": {"cell": {"a": 7.621, "b": 10.672, "c": 7.789}, "sites": [["Rb", "4a", 0, 0.0713, 0], ["Rb", "4a", 0, 0.3945, 0.1932], ["Te", "4a", 0, 0.2801, 0.6434], ["S", "8b", 0.2405, 0.3402, 0.8309]], "relaxed_in": "r²SCAN+rVV10", "starting_structure": "a calculated one, made by putting other elements into a structure from the Materials Project or the Crystallography Open Database and relaxing it with the learned potential PET-OMat"}, "values": {"band_gap_eV": 1.94, "gap_type": "indirect", "valence_top_at": "near k = (0, 1, 0.17)", "conduction_bottom_at": "near k = (0, 0.5, 0)", "least_direct_gap_eV": 1.99, "least_direct_gap_at": "zone-boundary point k = (0, 1, 0)", "band_gap_with_spin_orbit_eV": 1.9, "least_direct_gap_with_spin_orbit_eV": 1.95}, "ground_state": {"method": "r²SCAN+rVV10", "program": "dft", "energy_above_hull_meV_per_atom": 0, "band_gap_eV": 1.39, "band_gap_with_spin_orbit_eV": 1.35, "magnetic_order": "none"}, "run_times": {"this_property": ["HSE06 single point with band energies, 2 runs (10 atoms, bands at 4 k-points): 22 s (3×3×3 k-mesh) and 70 s (48 k-points) on 16 vCPUs (Intel Xeon).", "HSE06+SOC single point with band energies (10 atoms, 3×3×3 k-mesh, bands at 4 k-points): 2.5 min on 16 vCPUs (Intel Xeon).", "Together these used 64 vCPU-minutes."]}}